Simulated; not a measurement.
{"formula": "Hg7InS6Cl5", "space_group": "P-1", "property": "the gap in a hybrid whose share of exact exchange follows the crystal's screening", "method": {"name": "a dielectric-dependent hybrid, starting from the crystal as relaxed in r²SCAN+rVV10", "program": "dft", "run_in": "DD-r²SCANH with spin–orbit coupling", "in_general": "DD-r²SCANH is r²SCAN with a share 1/ε∞ of exact exchange at every range. Elements beyond Ni bring spin–orbit coupling, except beside some lanthanides. Zero-point motion, narrowing wide gaps by up to 1 eV, is omitted. Allowing for both, over 39 solids (Riemelmoser et al., 2026, Nat. Commun. 17, 8323) its mean error was 0.1 eV for gaps under 4.5 eV and 0.4 above. HSE06 rivals it only below 2 eV. The DFT code gives the permittivity and the levels, and our own scripts find the band edges among them.", "caveats": ["This hybrid has no fitted number, but its authors chose r²SCAN as its base by agreement with measured band gaps, and this crystal may have been among those compared."]}, "structure": {"cell": {"a": 7.41, "b": 10.382, "c": 13.747, "alpha": 108.74, "beta": 104.99, "gamma": 93.9}, "sites": [["Hg", "1a", 0, 0, 0], ["Hg", "1h", 0.5, 0.5, 0.5], ["Hg", "2i", 0.0277, 0.3893, 0.663], ["Hg", "2i", 0.2147, 0.368, 0.9444], ["Hg", "2i", 0.2887, 0.1239, 0.5617], ["Hg", "2i", 0.3125, 0.7139, 0.9404], ["Hg", "2i", 0.3703, 0.9571, 0.23], ["Hg", "2i", 0.3762, 0.4589, 0.2306], ["In", "2i", 0.1185, 0.8624, 0.6763], ["S", "2i", 0.0432, 0.4995, 0.8512], ["S", "2i", 0.1292, 0.2899, 0.5064], ["S", "2i", 0.1307, 0.8324, 0.0657], ["S", "2i", 0.3609, 0.6249, 0.3924], ["S", "2i", 0.3672, 0.2696, 0.0732], ["S", "2i", 0.396, 0.9311, 0.6015], ["Cl", "2i", 0.0261, 0.9215, 0.3282], ["Cl", "2i", 0.1372, 0.2059, 0.2489], ["Cl", "2i", 0.2611, 0.6454, 0.6687], ["Cl", "2i", 0.3226, 0.9748, 0.8674], ["Cl", "2i", 0.4829, 0.3191, 0.8301]], "relaxed_in": "r²SCAN+rVV10", "starting_structure": "a measured one from the Crystallography Open Database"}, "values": {"band_gap_by_DD-r²SCANH_in_eV": 3.01, "excess_of_the_least_direct_gap_over_the_band_gap_by_DD-r²SCANH_in_eV": 0.04, "electronic_permittivity_by_r²SCAN": 5.36}, "notes_on_the_results": {"notes": ["The DFT code calculated the crystal as relaxed in r²SCAN+rVV10, with no atom moved, in the dielectric-dependent hybrid DD-r²SCANH, which here is r²SCAN with 18.7% exact exchange at every range.", "That share is the inverse of the electronic permittivity, which by perturbation theory in r²SCAN is 5.36, the mean of the principal values 4.79, 5.45 and 5.82.", "Band gap in DD-r²SCANH, with spin–orbit coupling: 3.01 eV, indirect, from the zone-boundary point k = (0, 0.5, −0.5) to Γ. The least direct gap is 3.05 eV, at Γ. Without the coupling the band gap is 3.00 eV. Here k is in the reciprocal axes of the conventional cell."]}, "run_times": {"this_calculation": ["r²SCAN DFPT permittivity and Born charges with their ground state (38 atoms, 16 k-points, further k-points of its own for the field's response): 10 min on 16 vCPUs (Intel Xeon).", "r²SCAN-based global hybrid single point with band energies (38 atoms, 6 k-points, bands at 6 k-points): 11 min on 32 vCPUs (AMD EPYC).", "r²SCAN+SOC single point with band energies (38 atoms, 12 k-points, with a search for the band edges over many further k-points): 2.8 min on 16 vCPUs (Intel Xeon).", "r²SCAN-based global hybrid+SOC single point with band energies (38 atoms, 6 k-points, bands at 1 k-point): 22 min on 32 vCPUs (AMD EPYC).", "Together these used 22 vCPU-hours."]}}